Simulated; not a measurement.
{"formula": "FeAl2SnO6", "space_group": "P1", "property": "electric field gradients and quadrupole couplings", "method": {"name": "r²SCAN+U (U = 2.5 eV on Fe)", "program": "dft", "known_error": "In our tests on 74 crystals, none a known magnet or with a U, 83 quadrupole couplings lay typically 10% from the measured ones, but small ones can be far off, and in four salts with nearly degenerate d orbitals Fe's Mössbauer splittings were mostly 1.6 to 3 times too large."}, "notes": ["The gradients are for atoms at rest. Vzz is the tensor's principal value of largest size. A coupling is the size of eQVzz/h, for the isotope's tabulated quadrupole moment Q (Stone, IAEA, INDC(NDS)-0833, 2021). A site's number counts its element's sites in the structure's order.", "Spin–orbit coupling is left out, which can move the gradients at and beside Sn. In our tests it moved some heavy elements' by next to nothing, and Bi's in Bi₂Se₃ by over half.", "The gradients are those of the magnetic state, whose order, uneven filling of the orbitals or slight distortion can give a site a gradient or an asymmetry that the structure's symmetry forbids. Where it makes a site's atoms differ, the largest is given. An NQR line leaves out the hyperfine field of that order, which would split it.", "The remaining notes are on the crystal's structure and ground state.", "In our tests on oxides, the gap in r²SCAN with a U missed measured ones by 0.5 eV on average, and was about as often too wide as too narrow.", "r²SCAN+U can choose the wrong magnetic order, or give one to a crystal that really has none."], "caution": "Some of these results are doubtful; see the notes after them.", "structure": {"cell": {"a": 5.034, "b": 5.062, "c": 5.322, "alpha": 117.78, "beta": 90.49, "gamma": 119.8}, "sites": [["Fe", "1a", 0, 0, 0], ["Al", "1a", 0.2206, 0.4342, 0.6487], ["Al", "1a", 0.7217, 0.4351, 0.1446], ["Sn", "1a", 0.5108, 0.0137, 0.5177], ["O", "1a", 0.0894, 0.529, 0.3589], ["O", "1a", 0.3554, 0.2827, 0.8505], ["O", "1a", 0.4416, 0.2719, 0.3512], ["O", "1a", 0.578, 0.9151, 0.8521], ["O", "1a", 0.8375, 0.9157, 0.3586], ["O", "1a", 0.9405, 0.5031, 0.8501]], "relaxed_in": "r²SCAN+U (U = 2.5 eV on Fe)", "starting_structure": "a calculated one from the Alexandria database"}, "values": {"sites": {"Fe": {"Vzz_1e21_V_per_m2": 18.5, "asymmetry": 0.12}, "Al1": {"Vzz_1e21_V_per_m2": 0.73, "asymmetry": 0.27, "Vzz_axis": "at 64° to its shortest bond (to O)", "isotope": "27Al", "quadrupole_coupling_size_MHz": 2.58, "highest_NQR_line_MHz": 0.763}, "Al2": {"Vzz_1e21_V_per_m2": -0.49, "asymmetry": 0.82, "Vzz_axis": "towards a neighbouring O", "isotope": "27Al", "quadrupole_coupling_size_MHz": 1.75, "highest_NQR_line_MHz": 0.478}, "Sn": {"Vzz_1e21_V_per_m2": 6.15, "asymmetry": 0.17}, "O1": {"Vzz_1e21_V_per_m2": -6.48, "asymmetry": 0.85, "isotope": "17O", "quadrupole_coupling_size_MHz": 4.01, "highest_NQR_line_MHz": 1.09}, "O2": {"Vzz_1e21_V_per_m2": -3.72, "asymmetry": 0.31, "isotope": "17O", "quadrupole_coupling_size_MHz": 2.3, "highest_NQR_line_MHz": 0.678}, "O3": {"Vzz_1e21_V_per_m2": -5.81, "asymmetry": 0.89, "isotope": "17O", "quadrupole_coupling_size_MHz": 3.59, "highest_NQR_line_MHz": 0.967}, "O4": {"Vzz_1e21_V_per_m2": -3.42, "asymmetry": 0.24, "isotope": "17O", "quadrupole_coupling_size_MHz": 2.12, "highest_NQR_line_MHz": 0.628}, "O5": {"Vzz_1e21_V_per_m2": -6.31, "asymmetry": 0.89, "isotope": "17O", "quadrupole_coupling_size_MHz": 3.9, "highest_NQR_line_MHz": 1.05}, "O6": {"Vzz_1e21_V_per_m2": -3.72, "asymmetry": 0.29, "isotope": "17O", "quadrupole_coupling_size_MHz": 2.3, "highest_NQR_line_MHz": 0.68}}}, "ground_state": {"method": "r²SCAN+U", "program": "dft", "energy_above_hull_meV_per_atom": 80, "magnetic_order": "antiferromagnetic"}, "notes_on_the_results": {"notes": ["By Löwdin's projections, Al1's p orbital along the axis of Vzz holds 0.44 electrons, and the two across it 0.44 each on average; Al2's p orbital along the axis of Vzz holds 0.44 electrons, and the two across it 0.44 each on average. These counts move charge from anions to cations, so they compare only between sites with like neighbours, and to about 0.03 electron. In our tests an imbalance of under 0.2 electron followed the gradient poorly.", "Where the asymmetry is near 1, Vzz's sign and axis say little.", "The remaining notes are on the crystal's structure and ground state.", "The electrons with a U may settle in several states, and this is the lowest that a search found in this cell."]}, "run_times": {"this_property": ["r²SCAN+U single point with electric field gradients (20 atoms, 240 k-points, spin-polarised): 41 s on 16 vCPUs (AMD EPYC).", "r²SCAN+U single point (20 atoms, 240 k-points, spin-polarised): 52 s on 16 vCPUs (AMD EPYC).", "Together these used 25 vCPU-minutes."]}}